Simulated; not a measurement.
{"formula": "Rh6Zn2B", "space_group": "Fm-3m", "property": "optical response and colour of a metal", "method": {"name": "r²SCAN", "program": "dft", "known_error": "In our tests on 21 metals, its reflectance near 633 nm missed the measured one by 4 percentage points in the median, but by 19 to 28 in copper, TiN and AuAl₂, and in an earlier test by 38 in VN."}, "notes": ["The spectrum is that of independent particles, without local fields or spin–orbit coupling. The free electrons' damping isn't calculated, but taken as 0.1 eV. The transitions between bands are smeared by 0.1 eV, and their lifetimes, which would smooth peaks and dips, are left out.", "A reflectance is a flat surface's at normal incidence, and the colour is that of its mirror reflection in daylight. They and ε are means over polarisations. The film is free-standing and has that mean ε, and the sunlight is AM1.5G. The sphere is far smaller than the wavelength, and a value for a range is a mean over photon energy.", "The lowest plasmon is taken as the first energy at which ε₁ rises through zero with an ε₂ under 2, or under 5 if that zero is sharp. The strongest peak of energy loss can lie far higher. Over 8 eV ε₁ often grazes zero, so the plasmon can be many eV wide, and another zero could have counted. Its energy hasn't been tested against measurement."], "structure": {"cell": {"a": 7.809}, "sites": [["Rh", "24e", 0.259, 0, 0], ["Zn", "8c", 0.25, 0.25, 0.25], ["B", "4a", 0, 0, 0]], "relaxed_in": "r²SCAN", "starting_structure": "a calculated one from the Alexandria database"}, "values": {"unscreened_plasma_energy_of_free_electrons_eV": 5.09, "lowest_plasmon_eV": 19.83, "interband_onset_eV": null, "reflectance_percent": {"450 nm": 56, "550 nm": 66, "633 nm": 73, "650 nm": 74}, "permittivity_at_633_nm": {"ε1": -16, "ε2": 16}, "interband_ε2": {"0.5 eV": 179, "0.75 eV": 92, "1 eV": 63, "1.25 eV": 37, "1.5 eV": 28, "2 eV": 15, "3 eV": 12, "5 eV": 4.1}, "plasmonic_quality_−ε1/ε2_at_633_nm": 0.97, "colour_CIELAB": {"L*": 86, "a*": 1, "b*": 9, "C*": 9}, "sunlight_absorbed_by_an_opaque_piece_percent": 26, "daylight_through_a_10_nm_film_percent": 26, "absorption_of_a_small_sphere_in_water_um2_per_um3": {"400 to 700 nm": 18, "700 to 1350 nm": 2.5}, "mean_interband_ε2_from_800_to_2500_nm": 73}, "ground_state": {"method": "r²SCAN", "program": "dft", "energy_above_hull_meV_per_atom": 63, "magnetic_order": "none"}, "notes_on_the_results": {"notes": ["The mean ε₁ first rises through zero at 5.07 eV, but with an ε₂ of 4.2 that is too damped to count as a plasmon. With such a loss a zero counts only if its width is under a fifth of its energy, and this one's width is 1.39 eV. The lowest zero that is sharp, or has little loss, is the plasmon at 19.83 eV.", "Up to 8 eV, the mean ε₂ of the transitions between bands has a local peak of 7.2 at 5.8 eV. It is already over 1 at 0.3 eV, the lowest energy that is looked at, so no onset is given. A clear window, in which it stays under 1 just above the plasmon, is looked for only where the plasmon lies under 5 eV.", "Between 0.5 and 5 eV, a small sphere of it in water absorbs with its most prominent peak at 4.84 eV, where its cross-section for each volume is 96 μm² per μm³ and ε is −1.5 + 4.5i. The sphere's plasmon needs ε₁ near −3.5 and a small ε₂."]}, "run_times": {"this_property": ["r²SCAN single point with independent-particle optics (9 atoms, 8×8×8 k-mesh, 134 bands, k·p interpolation between the k-points): 38 s on 4 vCPUs (AMD EPYC)."]}}